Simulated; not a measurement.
{"formula": "Ca2Mg(PO4)2·2H2O", "space_group": "P-1", "property": "point defect", "of": {"defect": "O vacancy", "site": ["O", "2i", 0.0686, 0.9497, 0.2779]}, "method": {"name": "HSE06 supercell at one k-point, with the atoms held where r²SCAN left them after a search in PBEsol, and corrected for its size", "program": "VASP 6.6.1, with our DFT code for the band gap and the permittivities, and pydefect 0.10.1 for the correction", "known_error": "Seven anion vacancies' levels were 0.5 eV from measured ones on average."}, "notes": ["Charges from +2 to 0 were calculated, in a supercell of 95 atoms whose images lie 10.1 Å apart. There, at one mean-value k-point, away from Γ, VASP relaxed ten defect structures with PBEsol, and then, with r²SCAN, the best at each charge that the defect held. A relaxation stops, often at its first step in the second functional, once it is predicted to gain under 4 meV more in the first or 8 meV in the second, and that gain is counted. One that runs out of steps may have up to 50 meV left. The size correction (after Kumagai and Oba) uses a static permittivity of 7.0 to 9.0 by axis. Of three sites it is on the one that is lowest at a charge of +2, by 1.79 and 2.01 eV in PBEsol. Its other charges were started only there, and on another site its levels may differ. Of the five sites that O has, only three were calculated.", "Only the nearest neighbours are listed, so longer bonds may be left out.", "The remaining notes are on the crystal's structure and ground state.", "The gap in r²SCAN is typically 20 to 30% too narrow, by our tests."], "caution": "Some of these results are doubtful; see the notes after them.", "values": {"host_band_gap_eV": 7.47, "stable_charges": [2, 0], "further_charges_may_be_stable": true, "transition_levels": [{"charges": "+2/0", "above_valence_band_eV": 2.84, "below_conduction_band_eV": 4.63}]}, "structure": {"cell": {"a": 5.438, "b": 5.718, "c": 6.779, "alpha": 107.44, "beta": 97.22, "gamma": 108.65}, "sites": [["Ca", "2i", 0.3479, 0.6987, 0.2391], ["Mg", "1a", 0, 0, 0], ["H", "2i", 0.0803, 0.1698, 0.6831], ["H", "2i", 0.1457, 0.1231, 0.3974], ["P", "2i", 0.3359, 0.6658, 0.7559], ["O", "2i", 0.0686, 0.9497, 0.2779], ["O", "2i", 0.1063, 0.666, 0.8719], ["O", "2i", 0.2799, 0.3769, 0.6144], ["O", "2i", 0.3655, 0.8425, 0.6244], ["O", "2i", 0.4038, 0.2543, 0.0713]], "relaxed_in": "r²SCAN", "starting_structure": "a measured one from the Crystallography Open Database"}, "ground_state": {"method": "r²SCAN", "program": "our DFT code", "energy_above_hull_meV_per_atom": 0, "magnetic_order": "none"}, "notes_on_the_results": {"notes": ["VASP then ran HSE06 on three of the defect's structures and on the perfect cell, with the atoms held. Those are the states that were stable in r²SCAN or might become so, and the hybrid hasn't tested any other charge. The valence-band top is the perfect cell's highest level, moved by r²SCAN's step from its k-point to the true top, and the gap of 7.5 eV is HSE06's by our DFT code.", "As the Fermi level rises through the gap, the defect's charge goes from +2 to 0. (+2/0) lies 2.84 eV above the valence-band top and 4.63 eV below the conduction-band bottom. It takes more than one electron at once (negative U), and there the charge +1 lies 2.29 eV higher. No negative state was found to be stable in the gap.", "Counting from the valence-band top, the study from r²SCAN's energies, in the same gap, has (+2/0) at 2.69 eV.", "At a charge of +2, one H atom nearby moves 1.6 Å away from the site, and then has 1 O at 1.02 Å, while one other H atom moves 1.5 Å away from the site. At a charge of 0, its 2 nearest H (at first 1.00 Å away) move about 0.6 Å inwards.", "No run was made at a negative charge, since the search stops where PBEsol shows no level of the defect's own for more electrons, so such a state isn't ruled out.", "HSE06 often makes so wide a gap too narrow, by a few tenths of an eV or, in the widest, by over 2 eV, so levels may lie further from one edge or both than is given, and one just inside the true gap may be missed."]}, "run_times": {"this_property": ["Our DFT code, r²SCAN single point (19 atoms, 60 k-points): 15 s on 4 vCPUs (Intel Xeon).", "Our DFT code, HSE06 single point with band energies (19 atoms, 36 k-points, bands at 1 k-point): 45 s on 16 vCPUs (Intel Xeon).", "Our DFT code, r²SCAN single point with band energies (19 atoms, 120 k-points, bands at 4 k-points): 6 s on 16 vCPUs (Intel Xeon).", "Our DFT code, r²SCAN DFPT Γ-point phonons, permittivity and Born charges with their ground state (19 atoms, 60 k-points, further k-points of its own for the field's response): 32 s on 16 vCPUs (AMD EPYC).", "pydefect, finite-size charge corrections, 10 runs: 2 to 4 s each on 4 vCPUs, summing to 25 s.", "Its runs, timed or not, include those on the perfect crystal, and the semilocal search for the defect's structures."]}}